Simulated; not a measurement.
{"formula": "RbC3O3", "space_group": "C2/m", "property": "effective masses", "method": {"name": "r²SCAN without spin–orbit coupling or phonons, as the bare bands' conductivity masses, averaged over each edge's carriers at 300 K", "program": "The DFT code and BoltzTraP2 26.3.1", "known_error": "We have no test on bands as narrow as its holes', whose masses depend strongly on the functional, and whose real carriers often hop as small polarons, while in our tests the electrons' masses of 12 semiconductors were 8% off HSE06's."}, "notes": ["A carrier's mass is the harmonic mean over directions.", "The distance to the next band is the least at one k-point, among the states within 0.1 eV of the edge.", "Coordinates of k are in the reciprocal axes of the conventional cell.", "The remaining notes are on the crystal's structure and ground state.", "The gap in r²SCAN is typically 20 to 30% too narrow, by our tests."], "structure": {"cell": {"a": 12.476, "b": 8.4, "c": 3.765, "beta": 97.91}, "sites": [["Rb", "4i", 0.1621, 0, 0.5859], ["C", "4g", 0, 0.3232, 0], ["C", "8j", 0.0891, 0.4119, 0.8689], ["O", "4g", 0, 0.1754, 0], ["O", "8j", 0.1643, 0.3395, 0.7573]], "relaxed_in": "r²SCAN", "starting_structure": "a measured one from the Crystallography Open Database"}, "values": {"electron_mass_mₑ": 2.1, "electron_masses_by_direction_mₑ": {"at 15° from c": 1.1, "at 15° from the normal to the bc plane": 2.6, "along b": 5.5}, "electron_density_of_states_mass_mₑ": 2.2, "effective_density_of_conduction_states_at_300_K_per_cm3": 8.1e+19, "conduction_bottom_at": "Γ", "distance_to_the_next_conduction_band_eV": 0.37, "hole_mass_mₑ": 6.4, "hole_masses_by_direction_mₑ": {"at 4° from a": 3.4, "along b": 8.2, "at 4° from the normal to the ab plane": 21}, "hole_density_of_states_mass_mₑ": 14, "effective_density_of_valence_states_at_300_K_per_cm3": 1.3e+21, "valence_top_at": "near k = (0, 0.26, 0)", "distance_to_the_next_valence_band_eV": 0.11}, "ground_state": {"method": "r²SCAN", "program": "dft", "energy_above_hull_meV_per_atom": 264, "magnetic_order": "none"}, "notes_on_the_results": {"notes": ["The valence band comes within 0.02 eV of its top at Γ too."]}, "run_times": {"this_property": ["r²SCAN single point with band energies, 5 runs (14 atoms, 45 k-points): from 8 s (bands at 84 k-points) to 16 s (bands at 284 k-points) on 16 vCPUs, summing to 62 s.", "r²SCAN single point with band energies (14 atoms, 45 k-points, bands at 1 k-point): 7 s on 4 vCPUs (AMD EPYC).", "BoltzTraP2, band interpolation and Boltzmann transport (14 atoms, 4 bands, 512 irreducible k-points): 6 s on 4 vCPUs (Intel Xeon).", "Together these used 17 vCPU-minutes."]}}